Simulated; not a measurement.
{"material": "amorphous Si₀.₅Ta₀.₅O₁.₉₃N₀.₂₁ on GaN", "family": "amorphous insulators on GaN and silicon carbide", "design": {"channel": "GaN", "host": "Si", "guest": "Ta", "share": 0.5, "nitrogen": 0.1}, "what": "one periodic stack of amorphous Si₀.₅Ta₀.₅O₁.₉₃N₀.₂₁ and GaN(0001), with two interfaces", "formula": "Ga120Ta18H18N128O78Si18", "method": "Quenched from the melt with the learned potential PET-MAD, and partly relaxed in r²SCAN with the channel's inner planes held. The barriers use this stack's line-up, HSE06 edges for the channel, and dielectric-dependent PBE0 edges for the vibrating glass. The channel is two mirrored halves, whose backs are capped with hydrogen and face each other across a gap.", "check_against_measurements": {"summary": "Barriers for holes were compared with 18 photoemission values from three groups, mostly of simple oxides on GaN. A change of insulator within one group's values was 0.63 eV off, against 1.03 eV for predicting no change, but among the metal oxides alone it was hardly better than predicting no change. Barriers for electrons failed the same check (1.6 eV off, no better than no change), and oxynitrides, the interface's own dipole and the other properties are unchecked.", "properties": {"barrier for holes": {"bar": "missed, with an error in a change of 0.63 eV, where 0.5 was allowed and predicting no change gives 1.03", "least_change_taken_as_resolved": "0.65 eV"}}, "failed": {"barrier for electrons": "an error in a change of 1.63 eV, against a bar of 0.50 and 1.60 for predicting no change"}}, "known_limit": "Against 12 measured cases on GaN and SiC, ten of this method's conduction edges were within about 0.8 eV, as often high as low. MgO's was about 3 eV too low, and that of an oxide of Al and Ti 1.5 eV too high. So a change in the barrier for electrons between insulators was no better than predicting none.", "caveats": ["By our own rule, a cell is partly crystallised if its cations' strongest Bragg peak is over half a perfect crystal's. Glassy ones have 0.15 to 0.4 of it, and some lie between.", "The hybrid's gaps of these glasses can miss those of real films by about 2 eV either way. Silica's is 9.9 eV against a measured 8.9 (Afanas'ev and Stesmans, 2000), and MgO's barriers on GaN are 2.3 eV for holes and 0.1 for electrons, against a measured 1.2 and 2.8 (Supardan and colleagues, 2019)."], "against_photoemission": "This very pair wasn't compared. In the check's SiO₂ on GaN, the barrier for holes is within 0.1 eV of the median of 2 series of measurements (whose values span 1.2 eV). In the check's Ta₂O₅ on GaN, the insulator's conduction edge over the channel's valence edge is 0.78 eV above one group's measured value, and the barrier for holes is 0.44 eV above one group's measured value. Nitrogen moves the valence edge, and this design may miss by another amount.", "quench_ps": 13.8, "partly_crystallised": false, "strongest_bragg_peak_of_the_cations": 0.315, "barriers_ev": {"electrons": 2.567, "holes": 0.43}, "r2scan_gap_at_one_k_point_ev": 1.454, "largest_force_left_ev_angstrom": 0.096, "structure_from_learned_potential": {"lattice_angstrom": [[9.567, 5.524, 0.0], [-9.567, 5.524, 0.0], [0.0, 0.0, 47.186]], "sites_fractional": [["Ga", 0.0031, 0.5006, 0.5906], ["Ga", 0.167, 0.8358, 0.5926], ["Ga", 0.9996, 0.0029, 0.5945], ["Ga", 0.1673, 0.3457, 0.596], ["Ga", 0.3383, 0.6714, 0.5952], ["Ga", 0.3324, 0.1693, 0.595], ["Ga", 0.5037, 0.504, 0.5943], ["Ga", 0.6641, 0.831, 0.5938], ["Ga", 0.5036, 0.0033, 0.5929], ["Ga", 0.6749, 0.3416, 0.5955], ["Ga", 0.8309, 0.6709, 0.5939], ["Ga", 0.8372, 0.164, 0.5954], ["N", 0.1687, 0.6684, 0.5817], ["N", 0.3342, 0.0028, 0.5803], ["N", 0.1657, 0.1738, 0.5828], ["N", 0.3352, 0.5037, 0.5806], ["N", 0.5006, 0.8377, 0.5799], ["N", 0.5022, 0.3339, 0.5817], ["N", 0.6666, 0.6673, 0.5792], ["N", 0.8331, 0.9971, 0.5807], ["N", 0.6746, 0.173, 0.5815], ["N", 0.8388, 0.5055, 0.5808], ["N", 0.9996, 0.8374, 0.5809], ["N", 0.9973, 0.333, 0.5801], ["Ga", 0.1682, 0.6674, 0.5392], ["Ga", 0.3341, 0.001, 0.5392], ["Ga", 0.1667, 0.1681, 0.5402], ["Ga", 0.3337, 0.5005, 0.5398], ["Ga", 0.5002, 0.8338, 0.5392], ["Ga", 0.5003, 0.3335, 0.54], ["Ga", 0.6661, 0.6666, 0.5389], ["Ga", 0.8329, 0.9991, 0.5395], ["Ga", 0.6685, 0.168, 0.54], ["Ga", 0.833, 0.5003, 0.5391], ["Ga", 0.9992, 0.8338, 0.5394], ["Ga", 0.9995, 0.3321, 0.539], ["N", 0.0, 0.5, 0.526], ["N", 0.1667, 0.8333, 0.526], ["N", 0.0, 0.0, 0.526], ["N", 0.1667, 0.3333, 0.526], ["N", 0.3333, 0.6667, 0.526], ["N", 0.3333, 0.1667, 0.526], ["N", 0.5, 0.5, 0.526], ["N", 0.6667, 0.8333, 0.526], ["N", 0.5, 0.0, 0.526], ["N", 0.6667, 0.3333, 0.526], ["N", 0.8333, 0.6667, 0.526], ["N", 0.8333, 0.1667, 0.526], ["Ga", 0.0, 0.5, 0.4845], ["Ga", 0.1667, 0.8333, 0.4845], ["Ga", 0.0, 0.0, 0.4845], ["Ga", 0.1667, 0.3333, 0.4845], ["Ga", 0.3333, 0.6667, 0.4845], ["Ga", 0.3333, 0.1667, 0.4845], ["Ga", 0.5, 0.5, 0.4845], ["Ga", 0.6667, 0.8333, 0.4845], ["Ga", 0.5, 0.0, 0.4845], ["Ga", 0.6667, 0.3333, 0.4845], ["Ga", 0.8333, 0.6667, 0.4845], ["Ga", 0.8333, 0.1667, 0.4845], ["N", 0.1667, 0.6667, 0.471], ["N", 0.3333, 1.0, 0.471], ["N", 0.1667, 0.1667, 0.471], ["N", 0.3333, 0.5, 0.471], ["N", 0.5, 0.8333, 0.471], ["N", 0.5, 0.3333, 0.471], ["N", 0.6667, 0.6667, 0.471], ["N", 0.8333, 1.0, 0.471], ["N", 0.6667, 0.1667, 0.471], ["N", 0.8333, 0.5, 0.471], ["N", 0.0, 0.8333, 0.471], ["N", 1.0, 0.3333, 0.471], ["Ga", 0.1667, 0.6667, 0.4295], ["Ga", 0.3333, 1.0, 0.4295], ["Ga", 0.1667, 0.1667, 0.4295], ["Ga", 0.3333, 0.5, 0.4295], ["Ga", 0.5, 0.8333, 0.4295], ["Ga", 0.5, 0.3333, 0.4295], ["Ga", 0.6667, 0.6667, 0.4295], ["Ga", 0.8333, 1.0, 0.4295], ["Ga", 0.6667, 0.1667, 0.4295], ["Ga", 0.8333, 0.5, 0.4295], ["Ga", 0.0, 0.8333, 0.4295], ["Ga", 1.0, 0.3333, 0.4295], ["N", 0.0, 0.5, 0.4159], ["N", 0.1667, 0.8333, 0.4159], ["N", 0.0, 0.0, 0.4159], ["N", 0.1667, 0.3333, 0.4159], ["N", 0.3333, 0.6667, 0.4159], ["N", 0.3333, 0.1667, 0.4159], ["N", 0.5, 0.5, 0.4159], ["N", 0.6667, 0.8333, 0.4159], ["N", 0.5, 0.0, 0.4159], ["N", 0.6667, 0.3333, 0.4159], ["N", 0.8333, 0.6667, 0.4159], ["N", 0.8333, 0.1667, 0.4159], ["Ga", 0.0, 0.5, 0.3745], ["Ga", 0.1667, 0.8333, 0.3745], ["Ga", 0.0, 0.0, 0.3745], ["Ga", 0.1667, 0.3333, 0.3745], ["Ga", 0.3333, 0.6667, 0.3745], ["Ga", 0.3333, 0.1667, 0.3745], ["Ga", 0.5, 0.5, 0.3745], ["Ga", 0.6667, 0.8333, 0.3745], ["Ga", 0.5, 0.0, 0.3745], ["Ga", 0.6667, 0.3333, 0.3745], ["Ga", 0.8333, 0.6667, 0.3745], ["Ga", 0.8333, 0.1667, 0.3745], ["N", 0.1667, 0.6667, 0.3609], ["N", 0.3333, 1.0, 0.3609], ["N", 0.1667, 0.1667, 0.3609], ["N", 0.3333, 0.5, 0.3609], ["N", 0.5, 0.8333, 0.3609], ["N", 0.5, 0.3333, 0.3609], ["N", 0.6667, 0.6667, 0.3609], ["N", 0.8333, 1.0, 0.3609], ["N", 0.6667, 0.1667, 0.3609], ["N", 0.8333, 0.5, 0.3609], ["N", 0.0, 0.8333, 0.3609], ["N", 1.0, 0.3333, 0.3609], ["H", 0.3333, 1.0, 0.3393], ["H", 0.1667, 0.1667, 0.3393], ["H", 0.3333, 0.5, 0.3393], ["H", 0.5, 0.8333, 0.3393], ["H", 0.6667, 0.6667, 0.3393], ["H", 0.6667, 0.1667, 0.3393], ["H", 0.8333, 0.5, 0.3393], ["H", 0.0, 0.8333, 0.3393], ["H", 1.0, 0.3333, 0.3393], ["Ga", 0.0051, 0.5034, 0.0014], ["Ga", 0.1723, 0.8458, 0.9992], ["Ga", 0.9997, 0.006, 0.9998], ["Ga", 0.1729, 0.3381, 0.0012], ["Ga", 0.3399, 0.6713, 0.0011], ["Ga", 0.3351, 0.1705, 0.0031], ["Ga", 0.5042, 0.5047, 0.9998], ["Ga", 0.6728, 0.8417, 0.9996], ["Ga", 0.5038, 0.0057, 0.0004], ["Ga", 0.6695, 0.3361, 0.0071], ["Ga", 0.8445, 0.6784, 0.9974], ["Ga", 0.84, 0.1704, 0.001], ["N", 0.171, 0.6766, 0.0125], ["N", 0.336, 0.0045, 0.0146], ["N", 0.1686, 0.1692, 0.0143], ["N", 0.3398, 0.5058, 0.0148], ["N", 0.5039, 0.8395, 0.0133], ["N", 0.5031, 0.3364, 0.0149], ["N", 0.6737, 0.6709, 0.0115], ["N", 0.8359, 0.004, 0.0158], ["N", 0.6717, 0.1706, 0.0142], ["N", 0.8372, 0.5064, 0.0124], ["N", 0.0063, 0.8412, 0.0133], ["N", 0.0062, 0.3385, 0.0142], ["Ga", 0.1681, 0.6691, 0.0547], ["Ga", 0.3331, 0.9997, 0.0556], ["Ga", 0.1655, 0.1662, 0.0554], ["Ga", 0.3341, 0.5006, 0.0555], ["Ga", 0.5012, 0.8341, 0.0549], ["Ga", 0.4991, 0.3339, 0.0564], ["Ga", 0.6681, 0.6678, 0.054], ["Ga", 0.8337, 1.0, 0.0557], ["Ga", 0.6675, 0.1653, 0.0559], ["Ga", 0.8356, 0.5031, 0.0554], ["Ga", 0.0011, 0.835, 0.0546], ["Ga", 0.0008, 0.3332, 0.0553], ["N", 0.0, 0.5, 0.0686], ["N", 0.1667, 0.8333, 0.0686], ["N", 0.0, 0.0, 0.0686], ["N", 0.1667, 0.3333, 0.0686], ["N", 0.3333, 0.6667, 0.0686], ["N", 0.3333, 0.1667, 0.0686], ["N", 0.5, 0.5, 0.0686], ["N", 0.6667, 0.8333, 0.0686], ["N", 0.5, 0.0, 0.0686], ["N", 0.6667, 0.3333, 0.0686], ["N", 0.8333, 0.6667, 0.0686], ["N", 0.8333, 0.1667, 0.0686], ["Ga", 0.0, 0.5, 0.1101], ["Ga", 0.1667, 0.8333, 0.1101], ["Ga", 0.0, 0.0, 0.1101], ["Ga", 0.1667, 0.3333, 0.1101], ["Ga", 0.3333, 0.6667, 0.1101], ["Ga", 0.3333, 0.1667, 0.1101], ["Ga", 0.5, 0.5, 0.1101], ["Ga", 0.6667, 0.8333, 0.1101], ["Ga", 0.5, 0.0, 0.1101], ["Ga", 0.6667, 0.3333, 0.1101], ["Ga", 0.8333, 0.6667, 0.1101], ["Ga", 0.8333, 0.1667, 0.1101], ["N", 0.1667, 0.6667, 0.1236], ["N", 0.3333, 1.0, 0.1236], ["N", 0.1667, 0.1667, 0.1236], ["N", 0.3333, 0.5, 0.1236], ["N", 0.5, 0.8333, 0.1236], ["N", 0.5, 0.3333, 0.1236], ["N", 0.6667, 0.6667, 0.1236], ["N", 0.8333, 1.0, 0.1236], ["N", 0.6667, 0.1667, 0.1236], ["N", 0.8333, 0.5, 0.1236], ["N", 0.0, 0.8333, 0.1236], ["N", 1.0, 0.3333, 0.1236], ["Ga", 0.1667, 0.6667, 0.1651], ["Ga", 0.3333, 1.0, 0.1651], ["Ga", 0.1667, 0.1667, 0.1651], ["Ga", 0.3333, 0.5, 0.1651], ["Ga", 0.5, 0.8333, 0.1651], ["Ga", 0.5, 0.3333, 0.1651], ["Ga", 0.6667, 0.6667, 0.1651], ["Ga", 0.8333, 1.0, 0.1651], ["Ga", 0.6667, 0.1667, 0.1651], ["Ga", 0.8333, 0.5, 0.1651], ["Ga", 0.0, 0.8333, 0.1651], ["Ga", 1.0, 0.3333, 0.1651], ["N", 0.0, 0.5, 0.1787], ["N", 0.1667, 0.8333, 0.1787], ["N", 0.0, 0.0, 0.1787], ["N", 0.1667, 0.3333, 0.1787], ["N", 0.3333, 0.6667, 0.1787], ["N", 0.3333, 0.1667, 0.1787], ["N", 0.5, 0.5, 0.1787], ["N", 0.6667, 0.8333, 0.1787], ["N", 0.5, 0.0, 0.1787], ["N", 0.6667, 0.3333, 0.1787], ["N", 0.8333, 0.6667, 0.1787], ["N", 0.8333, 0.1667, 0.1787], ["Ga", 0.0, 0.5, 0.2202], ["Ga", 0.1667, 0.8333, 0.2202], ["Ga", 0.0, 0.0, 0.2202], ["Ga", 0.1667, 0.3333, 0.2202], ["Ga", 0.3333, 0.6667, 0.2202], ["Ga", 0.3333, 0.1667, 0.2202], ["Ga", 0.5, 0.5, 0.2202], ["Ga", 0.6667, 0.8333, 0.2202], ["Ga", 0.5, 0.0, 0.2202], ["Ga", 0.6667, 0.3333, 0.2202], ["Ga", 0.8333, 0.6667, 0.2202], ["Ga", 0.8333, 0.1667, 0.2202], ["N", 0.1667, 0.6667, 0.2337], ["N", 0.3333, 1.0, 0.2337], ["N", 0.1667, 0.1667, 0.2337], ["N", 0.3333, 0.5, 0.2337], ["N", 0.5, 0.8333, 0.2337], ["N", 0.5, 0.3333, 0.2337], ["N", 0.6667, 0.6667, 0.2337], ["N", 0.8333, 1.0, 0.2337], ["N", 0.6667, 0.1667, 0.2337], ["N", 0.8333, 0.5, 0.2337], ["N", 0.0, 0.8333, 0.2337], ["N", 1.0, 0.3333, 0.2337], ["H", 0.3333, 1.0, 0.2553], ["H", 0.1667, 0.1667, 0.2553], ["H", 0.3333, 0.5, 0.2553], ["H", 0.5, 0.8333, 0.2553], ["H", 0.6667, 0.6667, 0.2553], ["H", 0.6667, 0.1667, 0.2553], ["H", 0.8333, 0.5, 0.2553], ["H", 0.0, 0.8333, 0.2553], ["H", 1.0, 0.3333, 0.2553], ["O", 0.1709, 0.7097, 0.9218], ["O", 0.3382, 0.1806, 0.9612], ["O", 0.3554, 0.5699, 0.7983], ["Ta", 0.7335, 0.4035, 0.7859], ["Si", 0.8343, 0.0137, 0.9511], ["Ta", 0.3828, 0.4977, 0.7655], ["O", 0.9658, 0.4659, 0.735], ["N", 0.8405, 0.6798, 0.7409], ["Ta", 0.5936, 0.9404, 0.7538], ["O", 0.0951, 0.225, 0.6694], ["O", 0.3924, 0.39, 0.8331], ["O", 0.4895, 0.4559, 0.9626], ["Si", 0.8545, 0.6741, 0.705], ["Si", 0.7421, 0.7464, 0.7552], ["N", 0.5847, 0.7044, 0.8375], ["O", 0.1559, 0.1547, 0.8801], ["O", 0.1542, 0.8516, 0.6314], ["Ta", 0.1243, 0.7332, 0.6726], ["O", 0.295, 0.6876, 0.8478], ["O", 0.2045, 0.9081, 0.9571], ["O", 0.146, 0.3884, 0.8495], ["O", 0.1654, 0.3725, 0.762], ["O", 0.7875, 0.317, 0.6972], ["N", 0.0169, 0.6911, 0.7046], ["Si", 0.2831, 0.8297, 0.85], ["O", 0.5141, 0.1538, 0.6857], ["O", 0.0227, 0.4961, 0.9626], ["Si", 0.3593, 0.0479, 0.9476], ["Si", 0.953, 0.0966, 0.6559], ["Si", 0.9447, 0.3687, 0.7083], ["O", 0.4959, 0.5167, 0.6325], ["O", 0.8864, 0.1432, 0.6313], ["O", 0.5257, 0.0432, 0.6312], ["O", 0.1466, 0.4289, 0.9128], ["O", 0.9161, 0.7097, 0.9606], ["O", 0.693, 0.875, 0.9621], ["Ta", 0.2139, 0.3424, 0.887], ["Ta", 0.0481, 0.2015, 0.7498], ["Si", 0.162, 0.3953, 0.6637], ["N", 0.6592, 0.1133, 0.7381], ["O", 0.2047, 0.6826, 0.7426], ["O", 0.8409, 0.1556, 0.9631], ["Ta", 0.8159, 0.4819, 0.8777], ["O", 0.1687, 0.1278, 0.7438], ["Si", 0.9782, 0.3171, 0.8521], ["O", 0.0606, 0.4329, 0.6831], ["O", 0.2005, 0.0855, 0.8326], ["O", 0.6366, 0.8024, 0.6311], ["O", 0.8816, 0.1929, 0.8305], ["O", 0.9705, 0.5789, 0.6503], ["N", 0.3243, 0.1435, 0.6358], ["O", 0.4844, 0.0455, 0.9639], ["O", 0.4197, 0.9295, 0.8692], ["Ta", 0.5143, 0.1863, 0.6482], ["O", 0.468, 0.827, 0.7246], ["O", 0.3766, 0.5102, 0.8773], ["O", 0.7033, 0.5424, 0.8038], ["Ta", 0.1766, 0.5628, 0.9398], ["O", 0.7877, 0.8005, 0.7878], ["O", 0.909, 0.5974, 0.9083], ["O", 0.3427, 0.559, 0.7297], ["O", 0.1359, 0.8233, 0.772], ["O", 0.7512, 0.5756, 0.8576], ["Ta", 0.0663, 0.9681, 0.8617], ["O", 0.4619, 0.182, 0.8548], ["Si", 0.8186, 0.1468, 0.7988], ["Ta", 0.3847, 0.233, 0.8195], ["Ta", 0.0198, 0.653, 0.7504], ["Si", 0.1755, 0.9969, 0.647], ["O", 0.9569, 0.2386, 0.8829], ["O", 0.0284, 0.8918, 0.9041], ["O", 0.7976, 0.6475, 0.6314], ["O", 0.2121, 0.3432, 0.9634], ["O", 0.9336, 0.8298, 0.8365], ["O", 0.5699, 0.2737, 0.8064], ["Ta", 0.0323, 0.7683, 0.9289], ["Ta", 0.5287, 0.1126, 0.8823], ["O", 0.1412, 0.4103, 0.63], ["O", 0.9238, 0.4305, 0.8544], ["O", 0.6767, 0.3839, 0.7485], ["O", 0.2671, 0.711, 0.689], ["O", 0.3578, 0.6979, 0.6334], ["O", 0.6804, 0.0009, 0.792], ["Si", 0.3261, 0.1799, 0.7571], ["O", 0.8296, 0.0173, 0.9173], ["O", 0.3217, 0.4966, 0.6725], ["O", 0.3288, 0.3271, 0.9167], ["O", 0.9565, 0.2337, 0.7202], ["O", 0.6732, 0.3176, 0.892], ["O", 0.9724, 0.0072, 0.9619], ["O", 0.3192, 0.0762, 0.7832], ["O", 0.3343, 0.6513, 0.9622], ["Si", 0.7495, 0.8666, 0.6985], ["O", 0.9388, 0.13, 0.7817], ["O", 0.8361, 0.0127, 0.68], ["O", 0.428, 0.1833, 0.733], ["O", 0.8075, 0.28, 0.7885], ["O", 0.1562, 0.8458, 0.8639], ["Si", 0.3435, 0.3349, 0.95], ["O", 0.4205, 0.9084, 0.7716], ["Ta", 0.486, 0.6585, 0.6525], ["Si", 0.2907, 0.9129, 0.7853], ["Si", 0.7989, 0.5281, 0.6507], ["O", 0.5959, 0.7551, 0.6856], ["O", 0.9293, 0.5553, 0.7837], ["Si", 0.8331, 0.0699, 0.8857], ["O", 0.1737, 0.9345, 0.678], ["O", 0.8916, 0.9884, 0.8666], ["O", 0.7548, 0.5411, 0.6837], ["O", 0.5765, 0.62, 0.759], ["O", 0.2996, 0.891, 0.8185], ["O", 0.853, 0.8058, 0.6911], ["O", 0.4057, 0.0791, 0.9147], ["Si", 0.3189, 0.6882, 0.721], ["Ta", 0.7487, 0.7067, 0.8238], ["N", 0.6814, 0.3612, 0.6367], ["Ta", 0.6192, 0.236, 0.7207], ["Ta", 0.3935, 0.585, 0.8396], ["O", 0.0295, 0.0089, 0.6382], ["N", 0.7361, 0.8788, 0.7354], ["O", 0.689, 0.0793, 0.8804], ["N", 0.3766, 0.3243, 0.7771]]}, "structure_after_r2scan": {"lattice_angstrom": [[9.567, 5.524, 0.0], [-9.567, 5.524, 0.0], [0.0, 0.0, 47.186]], "sites_fractional": [["Ga", 0.0006, 0.4962, 0.5926], ["Ga", 0.1646, 0.8308, 0.5924], ["Ga", 0.9966, 0.9977, 0.5947], ["Ga", 0.1636, 0.341, 0.5961], ["Ga", 0.3354, 0.6678, 0.5951], ["Ga", 0.3289, 0.1642, 0.5954], ["Ga", 0.5006, 0.4992, 0.5943], ["Ga", 0.6604, 0.8257, 0.5942], ["Ga", 0.5008, 0.9988, 0.5924], ["Ga", 0.6713, 0.3359, 0.5954], ["Ga", 0.8282, 0.6652, 0.5944], ["Ga", 0.8347, 0.1586, 0.5956], ["N", 0.1655, 0.6635, 0.5815], ["N", 0.3315, 0.9987, 0.5801], ["N", 0.1629, 0.1694, 0.5829], ["N", 0.332, 0.4997, 0.5808], ["N", 0.4979, 0.8333, 0.5798], ["N", 0.4988, 0.3293, 0.5817], ["N", 0.6644, 0.6627, 0.5794], ["N", 0.8301, 0.9917, 0.5808], ["N", 0.6724, 0.1683, 0.5814], ["N", 0.8366, 0.5007, 0.581], ["N", 0.9968, 0.8326, 0.581], ["N", 0.9939, 0.3289, 0.5803], ["Ga", 0.1672, 0.6662, 0.5395], ["Ga", 0.3337, 0.0005, 0.5393], ["Ga", 0.1664, 0.1677, 0.5405], ["Ga", 0.3333, 0.5, 0.54], ["Ga", 0.4999, 0.8332, 0.5393], ["Ga", 0.4998, 0.333, 0.5402], ["Ga", 0.6661, 0.6662, 0.5392], ["Ga", 0.8325, 0.9985, 0.5397], ["Ga", 0.6685, 0.1676, 0.54], ["Ga", 0.8334, 0.5, 0.5395], ["Ga", 0.9986, 0.8332, 0.5396], ["Ga", 0.999, 0.3321, 0.5394], ["N", 0.0, 0.5, 0.526], ["N", 0.1667, 0.8333, 0.526], ["N", 0.0, 0.0, 0.526], ["N", 0.1667, 0.3333, 0.526], ["N", 0.3333, 0.6667, 0.526], ["N", 0.3333, 0.1667, 0.526], ["N", 0.5, 0.5, 0.526], ["N", 0.6667, 0.8333, 0.526], ["N", 0.5, 0.0, 0.526], ["N", 0.6667, 0.3333, 0.526], ["N", 0.8333, 0.6667, 0.526], ["N", 0.8333, 0.1667, 0.526], ["Ga", 0.0, 0.5, 0.4845], ["Ga", 0.1667, 0.8333, 0.4845], ["Ga", 0.0, 0.0, 0.4845], ["Ga", 0.1667, 0.3333, 0.4845], ["Ga", 0.3333, 0.6667, 0.4845], ["Ga", 0.3333, 0.1667, 0.4845], ["Ga", 0.5, 0.5, 0.4845], ["Ga", 0.6667, 0.8333, 0.4845], ["Ga", 0.5, 0.0, 0.4845], ["Ga", 0.6667, 0.3333, 0.4845], ["Ga", 0.8333, 0.6667, 0.4845], ["Ga", 0.8333, 0.1667, 0.4845], ["N", 0.1667, 0.6667, 0.471], ["N", 0.3333, 1.0, 0.471], ["N", 0.1667, 0.1667, 0.471], ["N", 0.3333, 0.5, 0.471], ["N", 0.5, 0.8333, 0.471], ["N", 0.5, 0.3333, 0.471], ["N", 0.6667, 0.6667, 0.471], ["N", 0.8333, 1.0, 0.471], ["N", 0.6667, 0.1667, 0.471], ["N", 0.8333, 0.5, 0.471], ["N", 0.0, 0.8333, 0.471], ["N", 1.0, 0.3333, 0.471], ["Ga", 0.1667, 0.6667, 0.4295], ["Ga", 0.3333, 1.0, 0.4295], ["Ga", 0.1667, 0.1667, 0.4295], ["Ga", 0.3333, 0.5, 0.4295], ["Ga", 0.5, 0.8333, 0.4295], ["Ga", 0.5, 0.3333, 0.4295], ["Ga", 0.6667, 0.6667, 0.4295], ["Ga", 0.8333, 1.0, 0.4295], ["Ga", 0.6667, 0.1667, 0.4295], ["Ga", 0.8333, 0.5, 0.4295], ["Ga", 0.0, 0.8333, 0.4295], ["Ga", 1.0, 0.3333, 0.4295], ["N", 0.0, 0.5, 0.4159], ["N", 0.1667, 0.8333, 0.4159], ["N", 0.0, 0.0, 0.4159], ["N", 0.1667, 0.3333, 0.4159], ["N", 0.3333, 0.6667, 0.4159], ["N", 0.3333, 0.1667, 0.4159], ["N", 0.5, 0.5, 0.4159], ["N", 0.6667, 0.8333, 0.4159], ["N", 0.5, 0.0, 0.4159], ["N", 0.6667, 0.3333, 0.4159], ["N", 0.8333, 0.6667, 0.4159], ["N", 0.8333, 0.1667, 0.4159], ["Ga", 0.0, 0.5, 0.3745], ["Ga", 0.1667, 0.8333, 0.3745], ["Ga", 0.0, 0.0, 0.3745], ["Ga", 0.1667, 0.3333, 0.3745], ["Ga", 0.3333, 0.6667, 0.3745], ["Ga", 0.3333, 0.1667, 0.3745], ["Ga", 0.5, 0.5, 0.3745], ["Ga", 0.6667, 0.8333, 0.3745], ["Ga", 0.5, 0.0, 0.3745], ["Ga", 0.6667, 0.3333, 0.3745], ["Ga", 0.8333, 0.6667, 0.3745], ["Ga", 0.8333, 0.1667, 0.3745], ["N", 0.1667, 0.6667, 0.3609], ["N", 0.3333, 1.0, 0.3609], ["N", 0.1667, 0.1667, 0.3609], ["N", 0.3333, 0.5, 0.3609], ["N", 0.5, 0.8333, 0.3609], ["N", 0.5, 0.3333, 0.3609], ["N", 0.6667, 0.6667, 0.3609], ["N", 0.8333, 1.0, 0.3609], ["N", 0.6667, 0.1667, 0.3609], ["N", 0.8333, 0.5, 0.3609], ["N", 0.0, 0.8333, 0.3609], ["N", 1.0, 0.3333, 0.3609], ["H", 0.3333, 1.0, 0.3393], ["H", 0.1667, 0.1667, 0.3393], ["H", 0.3333, 0.5, 0.3393], ["H", 0.5, 0.8333, 0.3393], ["H", 0.6667, 0.6667, 0.3393], ["H", 0.6667, 0.1667, 0.3393], ["H", 0.8333, 0.5, 0.3393], ["H", 0.0, 0.8333, 0.3393], ["H", 1.0, 0.3333, 0.3393], ["Ga", 0.0027, 0.5001, 0.0009], ["Ga", 0.1687, 0.842, 0.9983], ["Ga", 0.9975, 0.0031, 0.9994], ["Ga", 0.1704, 0.3348, 0.0012], ["Ga", 0.3367, 0.668, 0.0004], ["Ga", 0.3328, 0.1664, 0.0027], ["Ga", 0.5002, 0.5003, 0.9989], ["Ga", 0.6699, 0.8373, 0.9997], ["Ga", 0.5005, 0.003, 0.0001], ["Ga", 0.6675, 0.3337, 0.0065], ["Ga", 0.8416, 0.6751, 0.9974], ["Ga", 0.8369, 0.1662, 0.0002], ["N", 0.1684, 0.6732, 0.0124], ["N", 0.3328, 0.0009, 0.0146], ["N", 0.1669, 0.1664, 0.0143], ["N", 0.3377, 0.5033, 0.0145], ["N", 0.5011, 0.8365, 0.013], ["N", 0.5009, 0.3334, 0.0145], ["N", 0.6699, 0.666, 0.0116], ["N", 0.8338, 0.001, 0.0157], ["N", 0.6694, 0.168, 0.0139], ["N", 0.8354, 0.5035, 0.0125], ["N", 0.0038, 0.8385, 0.0132], ["N", 0.003, 0.3346, 0.014], ["Ga", 0.1677, 0.6688, 0.0543], ["Ga", 0.3325, 0.9991, 0.0554], ["Ga", 0.1653, 0.1659, 0.0553], ["Ga", 0.334, 0.5005, 0.0552], ["Ga", 0.5005, 0.8336, 0.0546], ["Ga", 0.4988, 0.3337, 0.056], ["Ga", 0.6675, 0.6668, 0.0538], ["Ga", 0.8337, 0.9998, 0.0555], ["Ga", 0.6672, 0.165, 0.0556], ["Ga", 0.8352, 0.5026, 0.0552], ["Ga", 0.0011, 0.8348, 0.0544], ["Ga", 0.0004, 0.3327, 0.0551], ["N", 0.0, 0.5, 0.0686], ["N", 0.1667, 0.8333, 0.0686], ["N", 0.0, 0.0, 0.0686], ["N", 0.1667, 0.3333, 0.0686], ["N", 0.3333, 0.6667, 0.0686], ["N", 0.3333, 0.1667, 0.0686], ["N", 0.5, 0.5, 0.0686], ["N", 0.6667, 0.8333, 0.0686], ["N", 0.5, 0.0, 0.0686], ["N", 0.6667, 0.3333, 0.0686], ["N", 0.8333, 0.6667, 0.0686], ["N", 0.8333, 0.1667, 0.0686], ["Ga", 0.0, 0.5, 0.1101], ["Ga", 0.1667, 0.8333, 0.1101], ["Ga", 0.0, 0.0, 0.1101], ["Ga", 0.1667, 0.3333, 0.1101], ["Ga", 0.3333, 0.6667, 0.1101], ["Ga", 0.3333, 0.1667, 0.1101], ["Ga", 0.5, 0.5, 0.1101], ["Ga", 0.6667, 0.8333, 0.1101], ["Ga", 0.5, 0.0, 0.1101], ["Ga", 0.6667, 0.3333, 0.1101], ["Ga", 0.8333, 0.6667, 0.1101], ["Ga", 0.8333, 0.1667, 0.1101], ["N", 0.1667, 0.6667, 0.1236], ["N", 0.3333, 1.0, 0.1236], ["N", 0.1667, 0.1667, 0.1236], ["N", 0.3333, 0.5, 0.1236], ["N", 0.5, 0.8333, 0.1236], ["N", 0.5, 0.3333, 0.1236], ["N", 0.6667, 0.6667, 0.1236], ["N", 0.8333, 1.0, 0.1236], ["N", 0.6667, 0.1667, 0.1236], ["N", 0.8333, 0.5, 0.1236], ["N", 0.0, 0.8333, 0.1236], ["N", 1.0, 0.3333, 0.1236], ["Ga", 0.1667, 0.6667, 0.1651], ["Ga", 0.3333, 1.0, 0.1651], ["Ga", 0.1667, 0.1667, 0.1651], ["Ga", 0.3333, 0.5, 0.1651], ["Ga", 0.5, 0.8333, 0.1651], ["Ga", 0.5, 0.3333, 0.1651], ["Ga", 0.6667, 0.6667, 0.1651], ["Ga", 0.8333, 1.0, 0.1651], ["Ga", 0.6667, 0.1667, 0.1651], ["Ga", 0.8333, 0.5, 0.1651], ["Ga", 0.0, 0.8333, 0.1651], ["Ga", 1.0, 0.3333, 0.1651], ["N", 0.0, 0.5, 0.1787], ["N", 0.1667, 0.8333, 0.1787], ["N", 0.0, 0.0, 0.1787], ["N", 0.1667, 0.3333, 0.1787], ["N", 0.3333, 0.6667, 0.1787], ["N", 0.3333, 0.1667, 0.1787], ["N", 0.5, 0.5, 0.1787], ["N", 0.6667, 0.8333, 0.1787], ["N", 0.5, 0.0, 0.1787], ["N", 0.6667, 0.3333, 0.1787], ["N", 0.8333, 0.6667, 0.1787], ["N", 0.8333, 0.1667, 0.1787], ["Ga", 0.0, 0.5, 0.2202], ["Ga", 0.1667, 0.8333, 0.2202], ["Ga", 0.0, 0.0, 0.2202], ["Ga", 0.1667, 0.3333, 0.2202], ["Ga", 0.3333, 0.6667, 0.2202], ["Ga", 0.3333, 0.1667, 0.2202], ["Ga", 0.5, 0.5, 0.2202], ["Ga", 0.6667, 0.8333, 0.2202], ["Ga", 0.5, 0.0, 0.2202], ["Ga", 0.6667, 0.3333, 0.2202], ["Ga", 0.8333, 0.6667, 0.2202], ["Ga", 0.8333, 0.1667, 0.2202], ["N", 0.1667, 0.6667, 0.2337], ["N", 0.3333, 1.0, 0.2337], ["N", 0.1667, 0.1667, 0.2337], ["N", 0.3333, 0.5, 0.2337], ["N", 0.5, 0.8333, 0.2337], ["N", 0.5, 0.3333, 0.2337], ["N", 0.6667, 0.6667, 0.2337], ["N", 0.8333, 1.0, 0.2337], ["N", 0.6667, 0.1667, 0.2337], ["N", 0.8333, 0.5, 0.2337], ["N", 0.0, 0.8333, 0.2337], ["N", 1.0, 0.3333, 0.2337], ["H", 0.3333, 1.0, 0.2553], ["H", 0.1667, 0.1667, 0.2553], ["H", 0.3333, 0.5, 0.2553], ["H", 0.5, 0.8333, 0.2553], ["H", 0.6667, 0.6667, 0.2553], ["H", 0.6667, 0.1667, 0.2553], ["H", 0.8333, 0.5, 0.2553], ["H", 0.0, 0.8333, 0.2553], ["H", 1.0, 0.3333, 0.2553], ["O", 0.1601, 0.6961, 0.9212], ["O", 0.3297, 0.1703, 0.9612], ["O", 0.3302, 0.5366, 0.7967], ["Ta", 0.7117, 0.3715, 0.7852], ["Si", 0.8275, 0.0027, 0.9506], ["Ta", 0.3605, 0.4643, 0.7642], ["O", 0.9415, 0.4357, 0.7348], ["N", 0.8223, 0.6498, 0.7408], ["Ta", 0.5734, 0.9056, 0.7549], ["O", 0.0859, 0.2078, 0.6691], ["O", 0.3722, 0.3582, 0.8305], ["O", 0.4778, 0.4455, 0.962], ["Si", 0.8434, 0.6516, 0.7052], ["Si", 0.7234, 0.717, 0.7549], ["N", 0.561, 0.6711, 0.8356], ["O", 0.141, 0.1301, 0.8791], ["O", 0.1494, 0.8398, 0.6311], ["Ta", 0.1167, 0.7182, 0.673], ["O", 0.2746, 0.6584, 0.8473], ["O", 0.1964, 0.8957, 0.9575], ["O", 0.1265, 0.3628, 0.8483], ["O", 0.1444, 0.3314, 0.7611], ["O", 0.7658, 0.2809, 0.6971], ["N", 0.0069, 0.6707, 0.7047], ["Si", 0.2666, 0.8022, 0.8505], ["O", 0.4948, 0.1265, 0.6851], ["O", 0.0159, 0.4864, 0.9623], ["Si", 0.3484, 0.0355, 0.9474], ["Si", 0.9435, 0.0786, 0.6559], ["Si", 0.9238, 0.3365, 0.7086], ["O", 0.487, 0.5046, 0.6325], ["O", 0.8771, 0.127, 0.6315], ["O", 0.5203, 0.032, 0.6309], ["O", 0.1377, 0.4177, 0.912], ["O", 0.9071, 0.6977, 0.9608], ["O", 0.6905, 0.8611, 0.9622], ["Ta", 0.1917, 0.3144, 0.8864], ["Ta", 0.0216, 0.1608, 0.7497], ["Si", 0.1471, 0.3772, 0.664], ["N", 0.6355, 0.0749, 0.7377], ["O", 0.1829, 0.6468, 0.7426], ["O", 0.8279, 0.1422, 0.9625], ["Ta", 0.793, 0.4541, 0.878], ["O", 0.1428, 0.0875, 0.7432], ["Si", 0.9597, 0.2939, 0.8517], ["O", 0.0419, 0.4076, 0.6837], ["O", 0.1782, 0.0535, 0.8315], ["O", 0.6227, 0.7888, 0.631], ["O", 0.8586, 0.1682, 0.831], ["O", 0.9654, 0.5661, 0.6494], ["N", 0.3188, 0.13, 0.6358], ["O", 0.4769, 0.0385, 0.9637], ["O", 0.3994, 0.897, 0.8712], ["Ta", 0.5088, 0.1732, 0.6483], ["O", 0.4509, 0.7846, 0.7263], ["O", 0.3573, 0.4729, 0.8749], ["O", 0.6758, 0.5084, 0.8023], ["Ta", 0.1688, 0.5503, 0.9392], ["O", 0.7686, 0.7702, 0.7876], ["O", 0.8899, 0.5778, 0.9079], ["O", 0.3139, 0.5174, 0.7282], ["O", 0.1165, 0.7874, 0.7735], ["O", 0.7242, 0.5381, 0.8561], ["Ta", 0.0481, 0.9404, 0.8605], ["O", 0.4425, 0.1483, 0.854], ["Si", 0.7978, 0.1175, 0.7991], ["Ta", 0.3652, 0.2016, 0.8176], ["Ta", 0.9996, 0.6216, 0.751], ["Si", 0.1699, 0.9831, 0.6472], ["O", 0.9447, 0.2173, 0.8828], ["O", 0.0144, 0.8728, 0.904], ["O", 0.7913, 0.6359, 0.6317], ["O", 0.2026, 0.3344, 0.9633], ["O", 0.9097, 0.7953, 0.8375], ["O", 0.5497, 0.2395, 0.8059], ["Ta", 0.0158, 0.746, 0.9277], ["Ta", 0.5101, 0.0847, 0.8819], ["O", 0.1266, 0.3958, 0.6303], ["O", 0.9054, 0.4067, 0.8552], ["O", 0.6536, 0.3499, 0.7478], ["O", 0.2553, 0.6894, 0.6893], ["O", 0.3459, 0.6857, 0.6336], ["O", 0.6589, 0.9707, 0.7929], ["Si", 0.3015, 0.143, 0.7558], ["O", 0.818, 0.0006, 0.9169], ["O", 0.3079, 0.48, 0.6718], ["O", 0.3098, 0.3053, 0.9166], ["O", 0.9363, 0.2022, 0.7201], ["O", 0.6528, 0.2897, 0.8925], ["O", 0.9696, 0.0046, 0.9617], ["O", 0.2968, 0.0431, 0.7826], ["O", 0.3259, 0.6423, 0.9617], ["Si", 0.74, 0.8451, 0.6986], ["O", 0.9183, 0.0993, 0.7827], ["O", 0.8265, 0.99, 0.6796], ["O", 0.4039, 0.1427, 0.7322], ["O", 0.7863, 0.2482, 0.7874], ["O", 0.1373, 0.8174, 0.8634], ["Si", 0.3317, 0.3225, 0.9495], ["O", 0.3996, 0.8762, 0.7714], ["Ta", 0.4734, 0.6438, 0.6526], ["Si", 0.2724, 0.882, 0.786], ["Si", 0.7931, 0.5143, 0.6504], ["O", 0.5865, 0.7356, 0.6854], ["O", 0.9069, 0.5237, 0.784], ["Si", 0.8182, 0.0475, 0.8849], ["O", 0.165, 0.9192, 0.6782], ["O", 0.876, 0.9663, 0.8657], ["O", 0.7478, 0.5203, 0.6833], ["O", 0.5548, 0.5945, 0.758], ["O", 0.2896, 0.8687, 0.8192], ["O", 0.8435, 0.7841, 0.6913], ["O", 0.388, 0.0594, 0.9144], ["Si", 0.2979, 0.6535, 0.7213], ["Ta", 0.726, 0.6723, 0.823], ["N", 0.6755, 0.3494, 0.6362], ["Ta", 0.597, 0.2005, 0.7207], ["Ta", 0.3695, 0.5532, 0.8379], ["O", 0.0233, 0.9949, 0.638], ["N", 0.7273, 0.8553, 0.7355], ["O", 0.6746, 0.0561, 0.8795], ["N", 0.3567, 0.2907, 0.7753]]}, "definitions": "The barrier for holes is the channel's valence edge less the insulator's, and that for electrons is the insulator's conduction edge less the channel's. By our own rule, the glass's valence edge passes over one filled level for every 20 anions, which in oxides usually puts it 0.2 to 0.7 eV under the highest, and with nitrogen can put it further. Its conduction edge passes over up to as many empty levels that are spread over fewer than ten atoms.", "run_times": ["r²SCAN and HSE06 on the channel's crystal (4 atoms): 11 s on 16 vCPUs (Intel Xeon).", "melt, quench and vibrations of the glass with PET-MAD, 6 runs (107 atoms): 2,102 to 2,209 s each on 4 vCPUs (AMD EPYC).", "r²SCAN relaxation of the glass in the DFT code, 6 runs (107 atoms): 176 to 230 s each on 16 vCPUs (AMD EPYC, Intel Xeon).", "levels of the glass in the DFT code, once with HSE06 and twice with dielectric-dependent PBE0, 6 runs (107 atoms): 232 to 495 s each on 16 vCPUs (AMD EPYC, Intel Xeon).", "melt and quench of the insulator on the channel with PET-MAD, 10 runs (290 atoms): 1,155 to 1,581 s each on 16 vCPUs (AMD EPYC).", "r²SCAN relaxation of the stack in the DFT code, 10 runs (380 atoms): 465 to 951 s each on 16 vCPUs (AMD EPYC, Intel Xeon)."]}